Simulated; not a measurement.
{"formula": "Li4RhO4", "space_group": "P-1", "property": "magnetic ordering temperature, exchange couplings and magnons", "method": {"name": "r²SCAN linear response, with a classical Monte Carlo", "program": "The DFT code and UppASD 6.0.2"}, "notes": ["These values belong to the calculated collinear order, which may well not be the real one, and another order would have others.", "The spins are turned slightly, with all the electrons free to relax, and the energy is mapped on E = −Σ J e·e over pairs of unit vectors, so a positive J favours parallel spins.", "The Curie–Weiss temperature is much rougher than an ordering temperature, and can have the wrong sign where couplings compete.", "A coupling's neighbours are the number of such pairs that an atom of its first site has, on average.", "With the same couplings, quantum spins S would have mean-field and Curie–Weiss temperatures (S + 1)/S times as large as these classical ones.", "The remaining notes are on the crystal's structure and ground state.", "r²SCAN can choose the wrong magnetic order, or give one to a crystal that really has none."], "caution": "Some of these results are doubtful; see the notes after them.", "values": {"curie_temperature_K": 12, "mean_field_temperature_K": 63, "curie_weiss_temperature_K": 63, "model_keeps_the_order": true, "magnon_bandwidth_meV": 77, "spin_wave_stiffness_meV_Å2": 13, "exchange_stiffness_pJ_per_m": 0.06, "mean_spins_with_what_they_induce_μB": {"Rh": 1.0}, "chief_couplings": [{"pair": "Rh–Rh", "distance_Å": 3.07, "neighbours": 2, "J_meV": 9.3}, {"pair": "Rh–Rh", "distance_Å": 5.84, "neighbours": 2, "J_meV": 0.08}, {"pair": "Rh–Rh", "distance_Å": 6.14, "neighbours": 2, "J_meV": -1.5}, {"pair": "Rh–Rh", "distance_Å": 6.21, "neighbours": 2, "J_meV": 0.29}, {"pair": "Rh–Rh", "distance_Å": 6.21, "neighbours": 2, "J_meV": -0.03}]}, "structure": {"cell": {"a": 3.068, "b": 5.012, "c": 6.201, "alpha": 80.95, "beta": 75.92, "gamma": 89.22}, "sites": [["Li", "2i", 0.3115, 0.9038, 0.3838], ["Li", "2i", 0.3972, 0.3684, 0.1925], ["Rh", "1a", 0, 0, 0], ["O", "2i", 0.1483, 0.8575, 0.7047], ["O", "2i", 0.441, 0.7528, 0.1099]], "relaxed_in": "r²SCAN", "starting_structure": "a calculated one from the Alexandria database"}, "ground_state": {"method": "r²SCAN", "program": "dft", "energy_above_hull_meV_per_atom": 0, "magnetic_order": "ferromagnetic", "kind_of_order_is_decided_in_this_method": false}, "notes_on_the_results": {"notes": ["In this calculation it is an insulator, with a gap of 0.20 eV. That is judged on a k-mesh, between whose points so narrow a gap may close.", "All of one atom's couplings add up to: Rh +16.3 meV. The model fades them out between 7 and 14 Å, and each sum is of the faded ones, though the chief couplings are given whole.", "In the model this order is stable against every small turn, so no spiral, canting or other order lies lower.", "In one direction its order has next to no stiffness, since its layers or chains are hardly coupled or since couplings cancel, and a lone layer or chain of such spins never quite orders. So the Monte Carlo's figure is only an estimate: the temperature at which the order spreads across the finite sample that was simulated, or across one of its layers. Whether and where the real crystal orders would depend on its anisotropy and on quantum fluctuations, which are left out.", "The magnons are from linear spin-wave theory without anisotropy. Their stiffness is the geometric mean of three principal values that run from 2.1 to 69 meV Å².", "The response is on a k-mesh of 84 points, with a smearing of 0.05 eV. The DFT code warned that this smearing is too wide for a gap on that mesh, so the couplings may be far from those at 0 K.", "Moments on 4d and 5d elements, here Rh, often shrink when they're turned far, which this model leaves out.", "The remaining notes are on the crystal's structure and ground state.", "The crystal's relaxation began in space group C2/m with 9 atoms in the primitive cell, and didn't keep that symmetry.", "The magnetic order is undecided, since an order that lay near or below parallel spins in rougher runs has no final run on this structure.", "Without a U, the gap in r²SCAN of a compound with moments on an open d shell can be several times too narrow.", "The ground state leaves out spin–orbit coupling, which is strong on Rh, and can change or remove the moments, and with them the order and any gap."]}, "run_times": {"this_property": ["r²SCAN single point (36 atoms, 48 k-points, spin-polarised, light settings): 21 s on 16 vCPUs (Intel Xeon).", "r²SCAN single point with exchange couplings (36 atoms, 84 k-points, spin-polarised): 3.5 min on 16 vCPUs (Intel Xeon).", "UppASD, classical Heisenberg Monte Carlo temperature scan with the model's ground state and spin waves (4 spins and 260 couplings per cell, supercells of some thousands of spins): 93 s on 2 vCPUs (Intel Xeon).", "Together these used 64 vCPU-minutes."]}}